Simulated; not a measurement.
{"formula": "Ca2Rh5ZnB2", "space_group": "P4/mbm", "property": "relaxed structure and formation energy", "method": {"name": "r²SCAN", "program": "dft", "known_error": "On alloys and other crystals with few anions or none in our tests, it missed measured formation enthalpies by 0.05 eV per atom and volumes by 1.5% on average. Its competing phases and elements may have used any of our builds. Put on one zero, their energies agreed within 0.13 meV per atom in nine of ten, but about one magnetic run in fifty ended in another state."}, "notes": ["A learned potential took the relaxation's first steps, and DFT finished it. No distortion of lower symmetry was looked for, except any that an order of spins or orbitals brings, so the crystal may be unstable against one.", "The hull is built from a list of measured and predicted phases of these elements, in the same method. Most of those were relaxed by a learned potential and then loosely by DFT, which in a few left the potential's cell as it was.", "In our tests the cohesive energies of 22 transition metals missed by 0.4 eV per atom on average, and a compound carries its elements' errors in proportion.", "The states at the Fermi level are averaged over about 0.1 eV.", "A label such as Rh1 counts that element's sites, in the structure's order.", "Our list of phases has no other structure of this formula, so none was compared."], "structure": {"cell": {"a": 9.634, "c": 2.981}, "sites": [["Ca", "4g", 0.1765, 0.6765, 0], ["Rh", "2c", 0, 0.5, 0.5], ["Rh", "8j", 0.0692, 0.2207, 0.5], ["Zn", "2a", 0, 0, 0], ["B", "4g", 0.3755, 0.8755, 0]], "relaxed_in": "r²SCAN", "before_relaxation": {"source": "a calculated one from the Alexandria database", "space_group": "P4/mbm", "cell": {"a": 9.754, "c": 2.995}, "sites": [["Ca", "4g", 0.177, 0.677, 0], ["Rh", "2c", 0, 0.5, 0.5], ["Rh", "8j", 0.0688, 0.2217, 0.5], ["Zn", "2a", 0, 0, 0], ["B", "4g", 0.3755, 0.8755, 0]]}}, "values": {"formation_energy_eV_per_atom": -0.596, "energy_above_hull_meV_per_atom": 13, "cohesive_energy_eV_per_atom": 5.12, "band_gap_eV": 0.0, "states_at_fermi_level_per_eV_per_atom": 0.33, "unenhanced_sommerfeld_coefficient_mJ_per_K2_per_mol_of_atoms": 0.77, "density_g_per_cm3": 8.18, "volume_Å3_per_atom": 13.84, "magnetic_order": "none", "dimensions_of_bonding": 3, "is_polar": false, "nearest_neighbours_Å": {"Rh–B": 2.18, "Rh–Zn": 2.68, "Ca–B": 2.71}, "neighbours": {"Ca": "3 B (1 at 2.71 and 2 at 2.94 Å), 10 Rh (2 at 2.83, 4 at 2.90 and 4 at 2.97 Å) and 2 Ca at 2.98 Å", "Rh1": "4 B at 2.26 Å, 6 Rh (4 at 2.77 and 2 at 2.98 Å) and 4 Ca at 2.83 Å", "Rh2": "2 B at 2.18 Å (87° apart), 2 Zn at 2.68 Å, 4 Rh (1 at 2.77, 1 at 2.86 and 2 at 2.98 Å) and 4 Ca (2 at 2.90 and 2 at 2.97 Å)", "Zn": "8 Rh at 2.68 Å and 2 Zn at 2.98 Å", "B": "6 Rh (4 at 2.18 and 2 at 2.26 Å) and 3 Ca (1 at 2.71 and 2 at 2.94 Å)"}, "shortest_distances_of_other_pairs_Å": {"Ca–Zn": 3.55}, "lowest_mixture_of_other_formulas": [{"formula": "CaRh3B2", "space_group": "P6/mmm", "share_of_atoms": 0.6, "formation_energy_eV_per_atom": -0.687, "structure_is_from": "the Materials Project"}, {"formula": "CaRh2Zn3", "space_group": "P6/mmm", "share_of_atoms": 0.2, "formation_energy_eV_per_atom": -0.538, "structure_is_by_analogy": true}, {"formula": "CaRh2", "space_group": "P6_3/mmc", "share_of_atoms": 0.2, "formation_energy_eV_per_atom": -0.448, "structure_is_by_analogy": true}], "energy_above_that_mixture_meV_per_atom": 13}, "notes_on_the_results": {"notes": ["The formation energy is relative to fcc Ca, fcc Rh, hcp Zn and α-rhombohedral B.", "No lower state came from starting with parallel spins."]}, "run_times": {"relaxation_and_ground_state": ["The learned potential PET-MAD, first guess at the structure, which DFT may not use (20 atoms): 11 s on 4 vCPUs (AMD EPYC).", "r²SCAN single point, 4 runs (20 atoms): from 22 s (112 k-points, light settings) to 44 s (112 k-points, spin-polarised, light settings) on 4 vCPUs (Intel Xeon), summing to 2.3 min.", "r²SCAN single point (20 atoms, 324 k-points): 16 s on 16 vCPUs (Intel Xeon).", "r²SCAN relaxation (20 atoms, 144 k-points, 4 steps): 12 s on 16 vCPUs (Intel Xeon).", "r²SCAN single point with band energies (20 atoms, 144 k-points, bands at 114 k-points): 28 s on 16 vCPUs (Intel Xeon).", "Together these used 25 vCPU-minutes."]}}